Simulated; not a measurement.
{"formula": "AgSbF6", "space_group": "Ia-3", "property": "Seebeck coefficient against doping and temperature", "of": {"carriers": "holes"}, "method": {"name": "Boltzmann equation at a constant relaxation time, on r²SCAN's bands with spin–orbit coupling", "program": "The DFT code and BoltzTraP2 26.3.1", "known_error": "In our only tests with gaps over 1 eV in r²SCAN, on three oxides and TiCoSb, whose gaps reach 2.2 eV, it fell short of all 14 measured coefficients, typically by a third."}, "notes": ["BoltzTraP2 interpolated the bands from 24 k-points that symmetry leaves distinct, and misses further points near the edges by about 1 meV.", "Each mass is that of one parabolic band with as many holes and the same conductivity or Seebeck coefficient.", "While one sign of carrier conducts, the coefficient depends on how the relaxation time changes with energy, and not on its length. The second set of values has scattering in proportion to the density of states, which in doped crystals missed measurements by more, nearly always falling short, and sometimes had the wrong sign.", "Doping only moves the Fermi level in the static crystal's bands, which is crude at 10²¹ per cm³. Phonon drag and polarons are left out, and whether the crystal can be so doped or so heated isn't calculated.", "The remaining notes are on the crystal's structure and ground state.", "r²SCAN puts Cu's and Ag's filled d levels too high, so such a compound's gap is typically 1 to 2 eV too narrow, and can close.", "With spin–orbit coupling a gap in r²SCAN is usually too narrow, so it needn't be nearer the real one than the gap without."], "caution": "Some of these results are doubtful; see the notes after them.", "values": {"net_doping_per_cm3": [1e+18, 1e+19, 1e+20, 1e+21], "seebeck_coefficient_microvolt_per_K": {"300 K": [780, 582, 384, 191], "600 K": [836, 638, 440, 241], "900 K": [862, 664, 465, 266]}, "seebeck_coefficient_with_scattering_by_density_of_states_microvolt_per_K": {"300 K": [691, 493, 297, 118], "600 K": [797, 598, 400, 207], "900 K": [840, 642, 444, 246]}, "conductivity_over_relaxation_time_1e18_per_ohm_m_s": {"300 K": [0.0017, 0.017, 0.17, 1.5], "600 K": [0.00089, 0.0089, 0.089, 0.83], "900 K": [0.00061, 0.0061, 0.061, 0.58]}, "fermi_level_below_the_valence_band_top_eV": {"300 K": [-0.18, -0.12, -0.06, 0.01], "600 K": [-0.42, -0.3, -0.18, -0.06], "900 K": [-0.67, -0.49, -0.32, -0.13]}, "conductivity_mass_in_electron_masses": {"300 K": [16, 16, 17, 19], "600 K": [32, 32, 32, 34], "900 K": [46, 46, 47, 49]}, "seebeck_mass_in_electron_masses": {"300 K": [9.2, 9.2, 9.2, 8.9], "600 K": [7.1, 7.1, 7.1, 6.8], "900 K": [5.8, 5.8, 5.8, 5.5]}, "highest_power_factor_over_relaxation_time_1e10_W_per_m_K2_s": {"300 K": 5.4, "600 K": 4.8, "900 K": 4.1}, "doping_at_that_power_factor_per_cm3": {"300 K": 1e+21, "600 K": 1e+21, "900 K": 1e+21}, "seebeck_coefficient_at_that_power_factor_microvolt_per_K": {"300 K": 191, "600 K": 241, "900 K": 266}, "gap_of_these_bands_eV": 2.11}, "structure": {"cell": {"a": 9.72}, "sites": [["Ag", "8a", 0, 0, 0], ["Sb", "8b", 0.25, 0.25, 0.25], ["F", "48e", 0.1039, 0.1361, 0.3118]], "relaxed_in": "r²SCAN", "starting_structure": "a measured one from the Crystallography Open Database"}, "ground_state": {"method": "r²SCAN", "program": "dft", "energy_above_hull_meV_per_atom": 0, "magnetic_order": "none"}, "notes_on_the_results": {"notes": ["The holes are so heavy that they may hop rather than move in bands, which the calculation assumes.", "The bands have a gap of 2.11 eV, against a gap of 2.26 eV without spin–orbit coupling.", "Within 0.3 eV of their top, the valence bands have maxima at Γ (one valley), at Γ (one valley, shared by 2 bands, 0.03 eV lower), at P (2 valleys, 0.08 eV lower), at Γ (one valley, shared by 2 bands, 0.15 eV lower) and further off at other points. Valleys with a barrier of under 15 meV between them count as one.", "The highest power factor is sought among the dopings of 10¹⁷ to 10²¹ per cm³ that give the coefficient the carriers' own sign, and leave the Fermi level within 0.5 eV of the gap. At 300, 600 and 900 K it is still rising at one of those limits.", "The remaining notes are on the crystal's structure and ground state.", "Learned potentials relaxed some other structures of this formula and put them higher, and DFT didn't calculate them, so one may still be lower.", "The ground state's band edges weren't searched for again with spin–orbit coupling, so its gap with that may be too wide."]}, "run_times": {"this_property": ["r²SCAN+SOC single point with band energies, 3 runs (32 atoms, 3×3×3 k-mesh): from 10 s (bands at 2 k-points) to 37 s (bands at 35 k-points) on 16 vCPUs (AMD EPYC), summing to 61 s.", "BoltzTraP2, band interpolation and Boltzmann transport (32 atoms, 21 bands, 24 irreducible k-points): 7 s on 4 vCPUs (AMD EPYC).", "BoltzTraP2, band interpolation and search for valleys (32 atoms, 21 bands, 24 irreducible k-points): 3 s on 4 vCPUs (AMD EPYC).", "Together these used 17 vCPU-minutes."]}}